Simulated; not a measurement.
{"formula": "MgNiSi2O6", "space_group": "C2/c", "property": "phonon spectrum", "method": {"name": "harmonic phonons by finite displacements in r²SCAN+U", "program": "The DFT code for the forces and phonopy 4.13 for the interpolation, with our own scripts for the force constants and sums", "known_error": "In our tests of r²SCAN on magnetic insulators, mostly with a U, the highest optical frequency at Γ, without any longitudinal shift, was typically 1% from the measured one and at worst 35% (17 crystals), and the entropy, which lacks the spins' part, up to 22% too low (4)."}, "notes": ["The force constants are from frozen waves at 6 distinct wavevectors, on a superlattice that is at least 9 Å across.", "The LO–TO splitting is from Born charges and ε∞ found by perturbation theory with PBEsol+U, on the crystal as relaxed in PBEsol+U, with a U of 6.2 eV on Ni, so the longitudinal modes and the highest frequency are less sure than the rest.", "The optical frequencies at Γ are without the shift of the longitudinal modes.", "On a superlattice under 10 Å across the displacements may be off by 5% or more, since it has few of the long waves on which they rest.", "The sums over the modes are given whether or not the crystal survives to each temperature, and leave out anharmonicity, thermal expansion and the spins' part.", "An instability between the calculated wavevectors could be missed, as could a weak one to a uniform strain.", "The Debye temperature is that of a Debye spectrum with the same mean frequency, and can lie far from the usual one, which rests on the sound waves.", "The dispersion's lines are in the reciprocal axes of the conventional cell, and run from Γ up to the wave that doubles the primitive cell. A point with * is interpolated, which is least sure for the lowest branches, and can make a real mode imaginary. At ζ = 0 the longitudinal modes have their shift for that direction. On a superlattice under 10 Å across, a low mode with * can be off by half or more, as one was in our test of HfVGe.", "Wavevectors q are in the reciprocal axes of the conventional cell.", "The remaining notes are on the crystal's structure and ground state.", "In our tests on oxides of divalent Mn or Ni, the gap in r²SCAN with a U was mostly too narrow, by up to 1.8 eV.", "r²SCAN+U can choose the wrong magnetic order, or give one to a crystal that really has none."], "caution": "The crystal's structure or ground state is in some doubt; see the notes after the results.", "values": {"has_imaginary_modes": false, "highest_frequency_cm-1": 1137, "optical_frequencies_at_gamma_cm-1": [161, 169, 196, 199, 199, 205, 211, 213, 218, 222, 266, 269, 273, 296, 298, 312, 316, 320, 339, 339, 340, 341, 352, 376, 380, 387, 418, 431, 432, 441, 452, 460, 471, 488, 507, 521, 525, 538, 540, 568, 589, 658, 678, 734, 762, 851, 852, 870, 880, 907, 916, 920, 984, 1021, 1022, 1035, 1052], "highest_longitudinal_frequency_at_gamma_cm-1": 1123, "frequencies_at_zone_boundary_cm-1": {"q = (1/2, 1/2, 0)": [99, 108, 118, 130, 176, 181, 188, 199, 200, 213, 218, 234, 244, 250, 271, 272, 284, 292, 307, 316, 322, 335, 338, 345, 356, 358, 374, 407, 409, 412, 427, 435, 439, 444, 470, 474, 491, 509, 518, 520, 534, 548, 580, 587, 658, 679, 752, 756, 850, 852, 877, 887, 910, 921, 954, 976, 1015, 1025, 1044, 1127], "q = (1, 0, 0)": [126, 138, 143, 148, 151, 172, 182, 198, 213, 218, 219, 221, 231, 259, 264, 265, 281, 297, 300, 317, 321, 325, 328, 348, 351, 384, 398, 404, 410, 422, 422, 431, 432, 449, 451, 477, 503, 503, 504, 507, 544, 553, 565, 595, 663, 682, 743, 760, 850, 852, 881, 898, 900, 918, 935, 990, 1008, 1026, 1040, 1137], "q = (0, 0, 1/2)": [131, 131, 143, 143, 184, 184, 190, 190, 236, 236, 248, 248, 258, 258, 263, 263, 287, 287, 306, 306, 310, 310, 328, 328, 344, 344, 369, 369, 398, 398, 433, 433, 449, 449, 464, 464, 495, 495, 526, 526, 549, 549, 574, 574, 714, 714, 717, 717, 877, 877, 904, 904, 918, 918, 963, 963, 1029, 1029, 1050, 1050], "q = (1/2, 1/2, 1/2)": [138, 153, 158, 168, 186, 188, 194, 204, 211, 219, 228, 246, 251, 254, 266, 271, 277, 282, 303, 316, 317, 323, 325, 337, 346, 362, 372, 374, 389, 413, 418, 433, 456, 458, 464, 470, 488, 492, 503, 519, 540, 552, 562, 581, 706, 707, 725, 726, 874, 880, 895, 900, 930, 935, 947, 957, 1023, 1028, 1050, 1063], "q = (1, 0, 1/2)": [166, 166, 177, 177, 181, 181, 187, 187, 206, 206, 230, 230, 251, 251, 261, 261, 292, 292, 300, 300, 317, 317, 344, 344, 365, 365, 378, 378, 410, 410, 422, 422, 453, 453, 472, 472, 479, 479, 498, 498, 549, 549, 572, 572, 692, 692, 738, 738, 877, 877, 894, 894, 923, 923, 959, 959, 1026, 1026, 1060, 1060]}, "dispersion_cm-1": {"(ζ, 0, 0)": {"ζ = 0": [0, 0, 0, 161, 169, 196, 199, 199, 205, 213, 213, 218, 222, 266, 269, 279, 296, 311, 312, 316, 337, 339, 340, 341, 352, 374, 376, 380, 387, 427, 431, 440, 441, 452, 460, 471, 491, 507, 521, 525, 538, 543, 568, 589, 669, 678, 734, 762, 851, 852, 870, 880, 907, 920, 976, 984, 1021, 1022, 1052, 1110], "ζ = 1/2*": [76, 82, 145, 154, 162, 186, 186, 196, 200, 209, 209, 220, 246, 258, 270, 275, 281, 285, 311, 321, 327, 334, 339, 347, 358, 383, 384, 389, 405, 414, 431, 436, 438, 452, 464, 465, 490, 503, 514, 521, 537, 554, 567, 591, 668, 679, 739, 761, 850, 852, 878, 886, 902, 927, 949, 986, 1015, 1023, 1048, 1125], "ζ = 1": [126, 138, 143, 148, 151, 172, 182, 198, 213, 218, 219, 221, 231, 259, 264, 265, 281, 297, 300, 317, 321, 325, 328, 348, 351, 384, 398, 404, 410, 422, 422, 431, 432, 449, 451, 477, 503, 503, 504, 507, 544, 553, 565, 595, 663, 682, 743, 760, 850, 852, 881, 898, 900, 918, 935, 990, 1008, 1026, 1040, 1137]}, "(0, ζ, 0)": {"ζ = 0": [0, 0, 0, 161, 169, 196, 199, 199, 205, 211, 213, 218, 230, 269, 273, 287, 296, 299, 316, 320, 326, 339, 339, 341, 342, 352, 377, 380, 387, 418, 431, 432, 441, 452, 471, 489, 506, 521, 525, 527, 538, 540, 572, 589, 658, 678, 749, 762, 851, 852, 870, 889, 916, 920, 930, 984, 1021, 1022, 1035, 1123], "ζ = 1/2*": [78, 96, 135, 158, 163, 166, 176, 188, 203, 213, 223, 228, 245, 255, 274, 282, 290, 298, 311, 315, 318, 325, 333, 345, 352, 362, 380, 395, 404, 419, 424, 426, 445, 450, 477, 478, 489, 514, 517, 518, 537, 547, 579, 586, 657, 682, 755, 756, 850, 852, 875, 894, 909, 919, 932, 991, 1016, 1029, 1031, 1130], "ζ = 1": [126, 138, 143, 148, 151, 172, 182, 198, 213, 218, 219, 221, 231, 259, 264, 265, 281, 297, 300, 317, 321, 325, 328, 348, 351, 384, 398, 404, 410, 422, 422, 431, 432, 449, 451, 477, 503, 503, 504, 507, 544, 553, 565, 595, 663, 682, 743, 760, 850, 852, 881, 898, 900, 918, 935, 990, 1008, 1026, 1040, 1137]}, "(0, 0, ζ)": {"ζ = 0": [0, 0, 0, 161, 169, 196, 199, 200, 205, 213, 213, 218, 222, 266, 269, 274, 296, 299, 311, 316, 320, 339, 339, 340, 341, 352, 376, 380, 387, 419, 431, 441, 444, 452, 460, 471, 507, 521, 525, 526, 538, 568, 589, 589, 669, 678, 734, 762, 851, 870, 880, 907, 910, 920, 942, 984, 1021, 1022, 1052, 1078], "ζ = 1/4*": [73, 82, 145, 156, 178, 193, 196, 204, 206, 214, 227, 236, 240, 254, 260, 269, 280, 290, 293, 306, 320, 320, 334, 336, 347, 367, 372, 389, 391, 412, 418, 440, 449, 463, 469, 480, 485, 510, 511, 531, 547, 552, 567, 595, 679, 689, 733, 751, 862, 878, 891, 909, 913, 929, 934, 980, 1022, 1029, 1044, 1070], "ζ = 1/2": [131, 131, 143, 143, 184, 184, 190, 190, 236, 236, 248, 248, 258, 258, 263, 263, 287, 287, 306, 306, 310, 310, 328, 328, 344, 344, 369, 369, 398, 398, 433, 433, 449, 449, 464, 464, 495, 495, 526, 526, 549, 549, 574, 574, 714, 714, 717, 717, 877, 877, 904, 904, 918, 918, 963, 963, 1029, 1029, 1050, 1050]}}, "density_of_states": {"bin_width_cm-1": 100, "percent_of_modes": [1, 12, 18, 17, 15, 11, 3, 4, 6, 7, 6, 1]}, "mean_frequency_cm-1": 488, "mean_frequency_by_element_cm-1": {"Mg": 308, "Ni": 231, "Si": 586, "O": 528}, "debye_temperature_of_the_mean_frequency_K": 936, "widest_gap_cm-1": 83, "branch_groups": [{"branches": 44, "range_cm-1": [0, 601], "kinetic_energy_percent": {"O": 58, "Si": 15, "Ni": 14, "Mg": 13}}, {"branches": 4, "range_cm-1": [657, 767], "kinetic_energy_percent": {"O": 57, "Si": 42}}, {"branches": 8, "range_cm-1": [850, 997], "kinetic_energy_percent": {"O": 74, "Si": 26}}, {"branches": 4, "range_cm-1": [1008, 1137], "kinetic_energy_percent": {"O": 59, "Si": 41}}], "zero_point_energy_meV_per_atom": 90.7, "vibrational_free_energy_meV_per_atom": {"50 K": 91, "100 K": 90, "200 K": 85, "298 K": 74, "600 K": 9, "1000 K": -128}, "vibrational_entropy_J_per_K_mol_atoms": {"50 K": 0.3, "100 K": 2.1, "200 K": 7.9, "298 K": 13.5, "600 K": 27.0, "1000 K": 38.7}, "isochoric_heat_capacity_J_per_K_mol_atoms": {"50 K": 1.0, "100 K": 4.9, "200 K": 11.9, "298 K": 16.2, "600 K": 21.8, "1000 K": 23.7}, "isochoric_specific_heat_at_298_K_J_per_g_K": 0.69, "mean_on_site_force_constant_N_per_m": {"Mg": 159, "Ni": 217, "Si": 724, "O": 330}, "rms_displacement_along_one_axis_at_298_K_Å": {"Mg": 0.077, "Ni": 0.063, "Si": 0.058, "O": 0.071}, "rms_displacement_along_one_axis_at_0_K_Å": {"Mg": 0.052, "Ni": 0.038, "Si": 0.039, "O": 0.052}, "rms_displacement_by_axis_at_298_K_Å": {"Mg": {"a": 0.084, "b": 0.077, "c": 0.071}, "Ni": {"a": 0.066, "b": 0.064, "c": 0.061}, "Si": {"a": 0.057, "b": 0.06, "c": 0.057}, "O": {"a": 0.071, "b": 0.073, "c": 0.069}}}, "structure": {"cell": {"a": 9.393, "b": 8.787, "c": 4.976, "beta": 102.12}, "sites": [["Mg", "4e", 0, 0.2687, 0.25], ["Ni", "4e", 0, 0.9057, 0.25], ["Si", "8f", 0.2007, 0.4097, 0.7891], ["O", "8f", 0.1227, 0.0919, 0.1412], ["O", "8f", 0.121, 0.2656, 0.6328], ["O", "8f", 0.1463, 0.4408, 1.0835]], "relaxed_in": "r²SCAN+U (U = 2.4 eV on Ni)", "starting_structure": "a calculated one from the Materials Project"}, "ground_state": {"method": "r²SCAN+U", "program": "dft", "energy_above_hull_meV_per_atom": 14, "magnetic_order": "antiferromagnetic"}, "notes_on_the_results": {"notes": ["The zone's boundary is listed only where a wave doubles the cell. The softest mode there has 36% of its kinetic energy on O, 31% on Ni, 22% on Si and 12% on Mg.", "The forces are those of its calculated antiferromagnetic order at 0 K.", "The remaining notes are on the crystal's structure and ground state.", "The crystal's relaxation moved far from the starting structure."]}, "run_times": {"this_property": ["r²SCAN+U single point, 139 runs (spin-polarised): from 12 s (40 atoms, 32 k-points) to 51 s (80 atoms, 16 k-points) on 16 vCPUs (AMD EPYC), summing to 71 min.", "PBEsol+U single point, 2 runs (40 atoms, spin-polarised): 31 s (24 k-points) and 57 s (108 k-points) on 4 vCPUs.", "PBEsol+U relaxation (40 atoms, 24 k-points, spin-polarised, 6 steps): 60 s on 4 vCPUs (Intel Xeon Platinum 8488C).", "PBEsol+U single point with band energies, 2 runs (40 atoms, 108 k-points, spin-polarised): 51 s (bands at 20 k-points) and 92 s (bands at 67 k-points) on 4 vCPUs (AMD EPYC 9R45).", "PBEsol+U DFPT permittivity and Born charges with their ground state (40 atoms, 24 k-points, 48-point k-mesh for the field's response in a reduced basis, spin-polarised): 5.7 min on 16 vCPUs (Intel Xeon).", "phonopy, phonon spectrum and thermal properties from given force constants (20 atoms): 7 s on 4 vCPUs (AMD EPYC).", "phonopy, phonon density of states from given force constants (20 atoms): 4 s on 4 vCPUs (AMD EPYC).", "phonopy, phonon dispersion from given force constants (20 atoms): 2 s on 4 vCPUs (AMD EPYC).", "Together these used 21 vCPU-hours."]}}